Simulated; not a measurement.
{"formula": "Ba3Fe2NpO9", "space_group": "P-3m1", "property": "relaxed structure and formation energy", "method": {"name": "r²SCAN+U (U = 2.5 eV on Fe)", "program": "dft", "known_error": "On oxides and halides with a U in our tests, it missed measured formation enthalpies by 0.03 eV per atom and volumes by 1% on average."}, "notes": ["A learned potential took the relaxation's first steps, and DFT finished it. No distortion of lower symmetry was looked for, except any that an order of spins or orbitals brings, so the crystal may be unstable against one.", "The values with spin–orbit coupling rest on a further run, with no atom moved and the spins started along c. All the others leave it out. With Pa to Cm we haven't tested the coupling's effect on the formation energy against measurement, and it can differ much between functionals and between programs.", "The hull is built from a list of measured and predicted phases of these elements, in the same method. Most of those were relaxed by a learned potential and then loosely by DFT, which in a few left the potential's cell as it was.", "The energies of the metals with a U, and of O₂, F₂ and Cl₂, each have a shift that is fitted to measured formation enthalpies.", "A label such as Ba1 counts that element's sites, in the structure's order.", "The formation energy is relative to bcc Ba, Fe's fitted energy, α-Np and O₂'s fitted energy.", "Our list of phases has no other structure of this formula, so none was compared.", "A partly filled 5f shell has several states in r²SCAN, and a calculation can end in one that is up to 0.1 eV per atom above the lowest, with another gap and another ranking of the magnetic orders.", "The moments on neptunium are the spins alone, without the orbital moment, which opposes the spin and is usually as large or larger. The real moments on neptunium, and their order, may be quite different, or they may vanish.", "Neptunium has no stable isotope, so this crystal is radioactive.", "Its gap is called direct or indirect in the zone of the magnetic cell, which is twice as large as the crystal's primitive cell and folds its bands. r²SCAN puts the filled 5f levels of neptunium too high and the empty ones too low, so the real gap may be much wider than r²SCAN's, as it was by 1.5 to 2 eV in our tests of three dioxides.", "With spin–orbit coupling a gap in r²SCAN+U is usually too narrow, so it needn't be nearer the real one than the gap without.", "r²SCAN+U can choose the wrong magnetic order, or give one to a crystal that really has none."], "caution": "Some of these results are doubtful; see the notes after them.", "values": {"formation_energy_eV_per_atom": -2.825, "energy_above_hull_meV_per_atom": 0, "band_gap_eV": 2.39, "gap_is_direct": true, "least_direct_gap_eV": 2.39, "density_g_per_cm3": 7.19, "volume_Å3_per_atom": 13.93, "magnetic_order": "antiferromagnetic", "kind_of_order_is_decided_in_this_method": true, "net_moment_μB_per_formula_unit": 0.0, "formation_energy_with_spin_orbit_eV_per_atom": -2.844, "band_gap_with_spin_orbit_eV": 2.03, "dimensions_of_bonding": 3, "is_polar": false, "nearest_neighbours_Å": {"Fe–O": 1.97, "Np–O": 2.07, "Ba–O": 2.83}, "neighbours": {"Ba1": "12 O (6 at 2.90 and 6 at 2.92 Å) [BaO₁₂ cuboctahedron]", "Ba2": "12 O (3 at 2.83, 6 at 2.90 and 3 at 3.01 Å) [BaO₁₂ cuboctahedron]", "Fe": "6 O (3 at 1.97 and 3 at 2.14 Å) [FeO₆ octahedron, angles 85 to 95°]", "Np": "6 O at 2.07 Å [NpO₆ octahedron]", "O1": "2 Fe at 1.97 Å (180° apart) and 4 Ba (2 at 2.83 and 2 at 2.90 Å)", "O2": "1 Np at 2.07 Å, 1 Fe at 2.14 Å and 4 Ba (2 at 2.90, 1 at 2.92 and 1 at 3.01 Å)"}, "shortest_distances_of_other_pairs_Å": {"Ba–Fe": 3.32, "Ba–Np": 3.59, "Fe–Fe": 3.94}, "lowest_mixture_of_other_formulas": [{"formula": "Ba2NpO5", "space_group": "C2/c", "share_of_atoms": 0.533, "formation_energy_eV_per_atom": -3.346, "structure_is_from": "Alexandria"}, {"formula": "BaFe2O4", "space_group": "Cmc2_1", "share_of_atoms": 0.467, "formation_energy_eV_per_atom": -2.172, "structure_is_from": "the Materials Project"}], "energy_above_that_mixture_meV_per_atom": -27}, "structure": {"cell": {"a": 5.8, "c": 7.17}, "sites": [["Ba", "1a", 0, 0, 0], ["Ba", "2d", "1/3", "2/3", 0.3185], ["Fe", "2d", "1/3", "2/3", 0.8553], ["Np", "1b", 0, 0, 0.5], ["O", "3e", 0.5, 0, 0], ["O", "6i", 0.1673, 0.8327, 0.6674]], "relaxed_in": "r²SCAN+U (U = 2.5 eV on Fe)", "before_relaxation": {"source": "a calculated one from the Alexandria database", "space_group": "P-3m1", "cell": {"a": 5.87, "c": 7.248}, "sites": [["Ba", "1a", 0, 0, 0], ["Ba", "2d", "1/3", "2/3", 0.315], ["Fe", "2d", "1/3", "2/3", 0.8515], ["Np", "1b", 0, 0, 0.5], ["O", "3e", 0.5, 0, 0], ["O", "6i", 0.1669, 0.8331, 0.6665]]}}, "notes_on_the_results": {"notes": ["Through its 12 O, Ba1 shares faces with 6 Ba, 6 Fe and 2 Np, and corners with 12 Ba. Through its 12 O, Ba2 shares faces with 6 Ba, 5 Fe and 3 Np, and corners with 12 Ba. Through its 6 O, Fe shares faces with 8 Ba, and corners with 3 Fe (Fe–O–Fe 180°) and 3 Np. Through its 6 O, Np shares faces with 8 Ba, and corners with 6 Fe.", "Occupations of the d shells' natural orbitals, out of 1 for each spin, with U = 2.5 eV on Fe: Fe, majority 1.00 × 3, 0.98 × 2 and minority 0.27 × 2, 0.11 × 3.", "Its band edges weren't searched for again with spin–orbit coupling, so its gap with that may be too wide."]}, "run_times": {"relaxation_and_ground_state": ["The learned potential PET-OMat, first guess at the structure, which DFT may not use (15 atoms): 7 s on 4 vCPUs (AMD EPYC).", "r²SCAN+U single point, 9 runs: from 17 s (15 atoms, 4×4×4 k-mesh, light settings) to 64 s (30 atoms, 32 k-points, spin-polarised, light settings) on 4 vCPUs (Intel Xeon), summing to 6.1 min.", "r²SCAN+U single point, 9 runs (spin-polarised): from 8 s to 32 s (both of those: 30 atoms, 32 k-points, light settings) on 16 vCPUs, summing to 3.3 min.", "r²SCAN+U relaxation, 2 runs (spin-polarised, 6 steps): 40 s (15 atoms, 4×4×4 k-mesh) and 94 s (30 atoms, 36 k-points) on 16 vCPUs (Intel Xeon).", "r²SCAN+U single point with band energies, 3 runs (30 atoms, spin-polarised): from 22 s (144 k-points, bands at 15 k-points) to 67 s (144 k-points, bands at 34 k-points) on 16 vCPUs, summing to 1.9 min.", "r²SCAN+U+SOC single point with band energies (30 atoms, 36 k-points, bands at 10 k-points): 3.7 min on 16 vCPUs (Intel Xeon).", "Together these used 3.4 vCPU-hours."]}}